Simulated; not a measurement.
{"formula": "Hf2NbSn", "space_group": "P4/mmm", "property": "Bader charges", "method": {"name": "r²SCAN, with Bader's analysis of the density", "program": "our DFT code", "known_error": "In our tests on over 100 crystals, our DFT code's and VASP's mean charges of an element differed by 0.01 e in the median, and by about 0.3 e at most, in perchlorates, where our DFT code's match a calculation with all the electrons."}, "notes": ["A Bader charge is not an oxidation state: in a salt it's usually smaller, and in an alloy it also counts how the atoms share the space.", "Our own script averages the atoms' charges, and gives any maximum of the density on a bond between two like atoms of a non-metal or metalloid to those atoms.", "Electrons between the atoms, as in an electride, count as an atom's unless the density has a maximum there.", "The values leave out spin–orbit coupling."], "caution": "The crystal's structure or ground state is in some doubt; see the notes after the results.", "structure": {"cell": {"a": 4.625, "c": 3.813}, "sites": [["Hf", "2e", 0, 0.5, 0.5], ["Nb", "1a", 0, 0, 0], ["Sn", "1c", 0.5, 0.5, 0]], "relaxed_in": "r²SCAN", "starting_structure": "a calculated one from the Alexandria database"}, "values": {"mean_charges_e": {"Hf": 0.83, "Nb": -0.33, "Sn": -1.34}, "mean_basin_volumes_Å3": {"Hf": 17.2, "Nb": 21.3, "Sn": 25.9}}, "ground_state": {"method": "r²SCAN", "program": "our DFT code", "energy_above_hull_meV_per_atom": 12, "magnetic_order": "none"}, "notes_on_the_results": {"notes": ["The remaining notes are on the crystal's structure and ground state.", "Another structure of this formula, one from OQMD in space group P4/mmm too but with its atoms arranged differently, lies 5 meV per atom below the crystal."]}, "run_times": {"this_property": ["Our DFT code, r²SCAN single point with Bader charges (4 atoms, 2,400 k-points): 25 s on 4 vCPUs (AMD EPYC)."]}}